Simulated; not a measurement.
{"formula": "LiIrB", "space_group": "Fddd", "property": "surface energy and work function", "of": {"face": "(0 0 1)", "termination": "half a plane of Li, with Ir at 0.09 Å beneath it as cut"}, "method": {"name": "r²SCAN on a slab", "program": "dft", "known_error": "In our r²SCAN tests, work functions were 0.2 eV too low on average and up to 0.7 (37 faces of 16 crystals), and five elements' mean surface energies within 21% of measurement; compounds' are untested."}, "notes": ["The surface stress is rough: in our test on one face of a metal, it went from 0.8 to 1.9 N/m with the mesh and the thickness.", "The cut leaves half of one plane on each side, and a face that ends in a whole plane can have very different values.", "The slab is bare and stoichiometric. A learned potential (PET-OMat) chose its cut and starting positions, from which r²SCAN relaxed it. A reconstruction may have been missed, and no other thickness was tried.", "The values leave out spin–orbit coupling."], "values": {"surface_energy_J_per_m2": 2.23, "work_function_eV": 3.48, "tensile_surface_stress_averaged_over_directions_N_per_m": 1.1, "outer_atoms_move_out_from_slab_middle_A": {"Li": -0.32}}, "structure": {"origin_choice": 2, "cell": {"a": 6.131, "b": 9.184, "c": 10.444}, "sites": [["Li", "16c", 0, 0, 0], ["Ir", "16g", 0.125, 0.125, 0.4919], ["B", "16f", 0.125, 0.4487, 0.125]], "relaxed_in": "r²SCAN", "starting_structure": "a measured one from the Crystallography Open Database", "slab": {"atoms": 24, "thickness_A": 10.4, "surface_cell": {"a": 5.52, "b": 5.52, "gamma": 112.6}}}, "ground_state": {"method": "r²SCAN", "program": "dft", "energy_above_hull_meV_per_atom": 0, "magnetic_order": "none"}, "notes_on_the_results": {"notes": ["The cut breaks 14.2 Ir–B (2.13 Å), 14.2 Ir–Ir (2.77 to 2.78 Å), 14.2 Li–B (2.37 to 2.69 Å), 14.2 Li–Ir (2.57 to 2.88 Å) and 14.2 Li–Li (2.76 to 3.03 Å) bonds per nm², for the two new faces together.", "Another cut of this face gives 2.25 J/m², as the mean of its two sides."]}, "run_times": {"this_property": ["The learned potential PET-OMat, first guess at the structure, which DFT may not use (12 atoms): 10 s on 4 vCPUs (AMD EPYC).", "The learned potential PET-OMat, screening and relaxations of candidate slabs, 3 runs (at most 112 atoms): from 70 s (1 face) to 5.9 min (12 faces) on 16 vCPUs, summing to 8.4 min.", "r²SCAN relaxation in a fixed cell, 6 runs (cell with vacuum): from 45 s (24 atoms, 49 k-points, 7 steps) to 98 s (48 atoms, 36 k-points, 6 steps) on 16 vCPUs (Intel Xeon), summing to 6.4 min.", "r²SCAN single point, 9 runs: from 16 s (12 atoms, 1,300 k-points) to 1.9 min (48 atoms, 72 k-points, cell with vacuum) on 16 vCPUs (Intel Xeon), summing to 8.6 min.", "Together these used 6.3 vCPU-hours.", "These runs were for 6 cuts of its faces together."]}}